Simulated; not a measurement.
{"material": "amorphous SiO₂/largely crystalline HfO₂ with an oxide layer of 50% Mg and 50% Ti", "family": "dipole layers between amorphous silica and largely crystalline hafnia", "design": {"dopant": "Mg", "codopant": "Ti", "share": 50}, "added_cations_1e14_per_cm2": {"Mg": 3.63, "Ti": 3.63}, "method": "Learned potentials made this structure. NEP89 quenched the two films, and PET-MAD relaxed them, and then, with every mass set to 25 u, melted the middle of the stack at 5000 K, held it at 3200 K for 4.5 ps, cooled it to 1400 K in 9 ps and then to 100 K, and relaxed it. r²SCAN at 500 eV (PAW, Γ point, dipole correction) then relaxed it for up to 12 steps, towards 0.12 eV/Å. Atoms tagged 0 stayed where the potentials put them, and those tagged 2 moved as one body. The undoped stacks' and crystalline oxides' values were calculated beforehand in the DFT code, with the same PAW files. A threshold shift is the vacuum step of a blank, which is the same stack with a layer of HfO₂, less this stack's.", "check_against_measurements": "This method missed its check: for six elements, differences between mean shifts were 0.32 V off, where 0.25 was allowed and predicting no change gives 0.44. That supports a large change's direction, and not its size. The other quantities are unchecked. Measured with Ti alone, in other stacks: about +0.25 V for 1 nm of its oxide (Maeng et al., Applied Physics Letters 96, 082905, 2010).", "limits": "There is no silicon channel, gate metal or fixed charge, and the layer was put at the interface by hand. The potentials have no explicit long-range electrostatics. PET-MAD's energies favour large dipoles more than r²SCAN's do, so it probably exaggerates differences between layers. The slab's free faces can set its gap. The melt's height is fixed by an assumed volume for each oxide, which the added thickness mostly repeats.", "note": "This is one small glass. Its step scatters from glass to glass by 0.6 to 1.2 V, depending on the layer, so only the mean of many is a prediction. A state's shares are as the DFT code divides it among the atoms, and another division would give other shares.", "zero_of_the_shifts": "The blank only adds HfO₂ to HfO₂, which should shift nothing, yet its vacuum step lies 0.26 ± 0.05 V from that of the stack with no layer, for an unknown cause. So the zero of these shifts is unsure by about that much, and those from the blank were mostly more negative than the measured ones. This layer's mean shift is negative from the blank and positive from the stack with no layer, so the calculation doesn't show which way it moves a threshold.", "threshold_shift_of_all_cells_V": {"mean": -0.203, "standard_error": 0.084, "cells": 128, "mean_from_the_stack_with_no_layer": 0.062}, "r2SCAN": {"vacuum_step_hafnia_less_silica_eV": -0.469, "slab_gap_eV": 2.871, "highest_filled_state_shares": {"Si": 0.0, "O": 0.95, "Hf": 0.04, "Mg": 0.0, "Ti": 0.01}, "lowest_empty_state_shares": {"Si": 0.01, "O": 0.19, "Hf": 0.02, "Mg": 0.01, "Ti": 0.78}, "threshold_shift_V": -0.691, "largest_force_left_eV_per_angstrom": 0.101, "dopants": {"Mg": {"effective_coordination_number": 4.44, "oxygen_bond_angstrom": 2.02, "share_of_its_oxygens_on_Si": 0.6, "share_of_its_oxygens_on_Hf": 0.4}, "Ti": {"effective_coordination_number": 4.35, "oxygen_bond_angstrom": 1.879, "share_of_its_oxygens_on_Si": 0.41, "share_of_its_oxygens_on_Hf": 0.47}}, "Si_O_Si_bridges": 40, "oxygens_on_one_Si": 16, "O_O_bonds": 0}, "structure_from_the_learned_potentials": {"cell_angstrom": [10.5, 10.5, 29.0], "elements": "Si Si O O Si O Si O Si Si O O O O O O Si O O Si O O Si O O O O O Si O O O O Si O O Si Si O O Si O Si Si O O Si Si O O O O O O Si O O O O O O O Si O O Si O Si Si O O Si O O O O O O Hf O Hf O O O Hf O O O O O O O Hf O O Hf O O O Hf O Hf Hf Hf Hf O Hf O Hf Hf O Hf O O O O O Hf O O Hf Hf O O Hf Hf O O O O O O O O O Hf Hf O O O Hf O Hf Hf O O O O Mg Ti O O O Ti O Mg O Mg O Ti O Ti Mg O", "tags": "01010000111000011101111001001111111001100001110001010110001110011110111022211112211121111122122211112122122121122121211221212111121112221121111211111111111111111111", "positions_angstrom": [[4.026, 0.804, 6.241], [8.85, 4.588, 10.459], [7.85, 9.579, 5.395], [8.094, 5.92, 9.96], [6.425, 9.243, 6.153], [7.815, 1.216, 8.609], [9.622, 6.257, 6.07], [5.628, 2.714, 8.888], [3.232, 7.383, 12.374], [2.686, 2.576, 11.047], [1.888, 6.37, 12.147], [0.784, 2.546, 5.55], [5.471, 4.987, 5.601], [0.204, 5.222, 5.37], [9.85, 6.064, 7.689], [6.109, 7.599, 9.953], [6.973, 2.143, 9.638], [1.376, 9.808, 9.318], [6.724, 6.075, 7.662], [6.644, 6.216, 9.286], [10.187, 4.333, 9.602], [3.456, 3.81, 10.284], [10.418, 3.373, 12.663], [9.876, 7.841, 5.723], [8.093, 5.905, 5.561], [0.697, 9.157, 15.44], [2.8, 4.302, 5.489], [1.184, 4.244, 7.563], [5.823, 7.76, 11.573], [6.897, 1.156, 10.942], [1.536, 6.201, 9.371], [2.321, 1.658, 9.736], [8.163, 9.792, 12.805], [4.639, 4.0, 9.205], [5.592, 5.124, 9.819], [3.598, 0.368, 7.774], [8.024, 10.09, 8.518], [1.553, 7.126, 10.704], [5.265, 9.18, 12.021], [4.524, 2.376, 6.085], [1.084, 0.961, 5.853], [5.212, 10.276, 5.769], [9.383, 9.387, 5.965], [7.898, 8.291, 13.465], [9.395, 2.068, 12.466], [3.808, 1.868, 12.002], [1.238, 4.073, 5.951], [2.177, 0.593, 8.563], [4.113, 4.438, 7.742], [8.169, 8.094, 17.262], [6.049, 7.687, 5.754], [2.826, 8.141, 10.937], [2.629, 0.649, 5.373], [8.839, 9.736, 9.93], [0.012, 0.136, 15.641], [6.734, 9.429, 7.755], [9.28, 9.691, 7.57], [1.032, 0.646, 7.441], [7.867, 3.363, 10.142], [1.325, 3.033, 11.825], [0.146, 7.942, 10.644], [10.432, 10.447, 5.272], [4.257, 4.004, 6.185], [2.919, 2.911, 15.085], [4.686, 6.706, 12.152], [0.069, 9.503, 10.224], [3.85, 7.157, 18.944], [0.467, 5.274, 8.583], [2.417, 1.405, 15.4], [7.254, 7.405, 12.269], [0.029, 0.038, 11.447], [6.55, 6.152, 6.068], [5.383, 9.839, 22.916], [7.849, 8.42, 21.574], [2.833, 9.963, 23.029], [3.689, 9.766, 18.67], [5.312, 5.288, 16.684], [0.138, 1.215, 21.078], [7.383, 1.208, 15.227], [10.356, 9.991, 23.072], [9.685, 1.416, 22.72], [5.944, 0.806, 13.841], [1.354, 10.175, 19.382], [6.757, 8.453, 14.645], [9.452, 4.754, 22.587], [10.241, 4.44, 18.11], [0.422, 6.395, 15.73], [8.504, 2.435, 19.251], [4.5, 2.302, 18.548], [0.136, 4.749, 21.006], [2.944, 6.62, 22.957], [7.873, 4.568, 21.403], [2.915, 1.201, 18.803], [0.448, 3.079, 22.866], [8.318, 6.446, 23.047], [6.604, 10.024, 21.346], [3.526, 0.445, 14.694], [2.427, 1.072, 16.956], [5.186, 5.292, 20.851], [1.12, 5.601, 17.556], [5.413, 1.364, 21.111], [5.322, 8.63, 18.651], [4.088, 8.303, 22.468], [1.778, 3.075, 21.34], [5.083, 9.638, 15.063], [2.601, 8.33, 21.054], [1.489, 10.026, 21.423], [5.266, 3.744, 14.771], [4.14, 1.116, 22.72], [10.107, 1.222, 19.019], [2.977, 4.715, 17.53], [9.51, 8.095, 22.624], [0.258, 6.506, 22.928], [5.381, 8.342, 20.794], [2.678, 4.868, 21.113], [7.046, 2.474, 16.838], [5.666, 1.807, 23.728], [4.788, 5.333, 18.729], [6.401, 10.308, 19.277], [8.535, 3.026, 23.428], [6.814, 6.395, 21.53], [8.431, 4.589, 19.006], [7.924, 0.936, 21.998], [1.423, 2.479, 19.319], [4.207, 5.004, 22.622], [6.77, 6.886, 16.442], [7.448, 5.734, 14.861], [0.074, 8.25, 20.957], [6.416, 3.935, 19.077], [3.364, 3.08, 22.791], [1.479, 6.478, 19.315], [5.176, 8.243, 16.605], [2.512, 7.719, 16.785], [5.436, 6.832, 22.904], [2.618, 1.212, 21.199], [1.571, 6.53, 21.359], [6.428, 1.929, 18.644], [6.239, 6.769, 18.57], [5.896, 4.359, 23.408], [0.931, 1.177, 14.809], [2.151, 8.34, 18.678], [7.851, 5.155, 17.184], [9.127, 8.228, 19.08], [6.725, 2.873, 22.489], [0.093, 4.013, 14.082], [2.923, 5.833, 14.943], [10.309, 0.678, 17.161], [9.425, 4.605, 11.974], [4.422, 2.22, 13.872], [8.779, 0.555, 11.728], [7.842, 3.024, 14.54], [3.085, 8.188, 13.791], [9.195, 7.6, 14.094], [3.766, 4.528, 15.732], [9.031, 10.126, 19.503], [5.329, 0.534, 11.926], [0.187, 7.987, 17.934], [9.458, 5.59, 14.18], [8.975, 0.041, 15.158], [6.934, 4.119, 15.613], [6.003, 0.207, 16.382], [1.911, 7.494, 15.171], [9.718, 8.006, 16.01], [8.446, 6.482, 19.879]]}, "structure_after_r2SCAN": {"cell_angstrom": [10.5, 10.5, 29.0], "elements": "Si Si O O Si O Si O Si Si O O O O O O Si O O Si O O Si O O O O O Si O O O O Si O O Si Si O O Si O Si Si O O Si Si O O O O O O Si O O O O O O O Si O O Si O Si Si O O Si O O O O O O Hf O Hf O O O Hf O O O O O O O Hf O O Hf O O O Hf O Hf Hf Hf Hf O Hf O Hf Hf O Hf O O O O O Hf O O Hf Hf O O Hf Hf O O O O O O O O O Hf Hf O O O Hf O Hf Hf O O O O Mg Ti O O O Ti O Mg O Mg O Ti O Ti Mg O", "tags": "01010000111000011101111001001111111001100001110001010110001110011110111022211112211121111122122211112122122121122121211221212111121112221121111211111111111111111111", "positions_angstrom": [[4.026, 0.804, 6.241], [8.829, 4.594, 10.445], [7.85, 9.579, 5.395], [8.073, 5.926, 9.948], [6.425, 9.243, 6.153], [7.815, 1.216, 8.609], [9.622, 6.257, 6.07], [5.628, 2.714, 8.888], [3.166, 7.417, 12.386], [2.633, 2.588, 11.028], [1.808, 6.424, 12.17], [0.784, 2.546, 5.55], [5.471, 4.987, 5.601], [0.204, 5.222, 5.37], [9.85, 6.064, 7.689], [6.034, 7.59, 9.912], [6.969, 2.141, 9.634], [1.375, 9.816, 9.326], [6.724, 6.075, 7.662], [6.621, 6.213, 9.281], [10.175, 4.344, 9.6], [3.431, 3.809, 10.269], [10.367, 3.37, 12.663], [9.876, 7.841, 5.723], [8.093, 5.905, 5.561], [0.536, 9.152, 15.403], [2.8, 4.302, 5.489], [1.184, 4.244, 7.563], [5.733, 7.746, 11.532], [6.87, 1.152, 10.927], [1.527, 6.204, 9.379], [2.263, 1.692, 9.702], [8.088, 9.739, 12.73], [4.629, 3.993, 9.207], [5.586, 5.11, 9.825], [3.598, 0.368, 7.774], [8.024, 10.09, 8.518], [1.509, 7.144, 10.705], [5.181, 9.174, 11.968], [4.524, 2.376, 6.085], [1.084, 0.961, 5.853], [5.212, 10.276, 5.769], [9.383, 9.387, 5.965], [7.773, 8.262, 13.421], [9.347, 2.069, 12.465], [3.741, 1.841, 11.956], [1.238, 4.073, 5.951], [2.177, 0.593, 8.563], [4.113, 4.438, 7.742], [7.966, 8.045, 17.187], [6.049, 7.687, 5.754], [2.776, 8.164, 10.936], [2.629, 0.649, 5.373], [8.829, 9.742, 9.923], [-0.172, 0.128, 15.571], [6.734, 9.429, 7.755], [9.28, 9.691, 7.57], [1.032, 0.646, 7.441], [7.869, 3.358, 10.118], [1.275, 3.052, 11.808], [0.104, 7.954, 10.618], [10.432, 10.447, 5.272], [4.257, 4.004, 6.185], [2.723, 2.909, 14.999], [4.6, 6.704, 12.136], [0.053, 9.52, 10.219], [3.611, 7.154, 18.883], [0.467, 5.274, 8.583], [2.224, 1.403, 15.32], [7.155, 7.372, 12.218], [0.004, 0.044, 11.45], [6.55, 6.152, 6.068], [5.091, 9.814, 22.859], [7.557, 8.394, 21.516], [2.541, 9.937, 22.972], [3.423, 9.753, 18.555], [5.092, 5.27, 16.632], [-0.156, 1.191, 21.022], [7.191, 1.157, 15.236], [10.064, 9.965, 23.015], [9.393, 1.391, 22.662], [5.813, 0.784, 13.8], [1.088, 10.149, 19.326], [6.596, 8.432, 14.559], [9.16, 4.728, 22.529], [9.985, 4.46, 18.054], [0.252, 6.369, 15.655], [8.236, 2.403, 19.201], [4.223, 2.297, 18.54], [-0.171, 4.723, 20.943], [2.652, 6.595, 22.9], [7.581, 4.542, 21.345], [2.65, 1.18, 18.736], [0.156, 3.054, 22.808], [8.025, 6.42, 22.99], [6.312, 9.999, 21.289], [3.359, 0.449, 14.649], [2.198, 1.105, 16.883], [4.897, 5.266, 20.788], [0.889, 5.585, 17.503], [5.12, 1.338, 21.053], [5.066, 8.631, 18.555], [3.796, 8.277, 22.41], [1.486, 3.05, 21.283], [4.891, 9.577, 14.959], [2.308, 8.304, 20.996], [1.197, 10.0, 21.366], [5.085, 3.722, 14.724], [3.848, 1.091, 22.663], [9.848, 1.194, 18.954], [2.751, 4.707, 17.441], [9.218, 8.07, 22.567], [-0.034, 6.48, 22.871], [5.074, 8.343, 20.724], [2.386, 4.842, 21.055], [6.747, 2.428, 16.81], [5.373, 1.781, 23.671], [4.543, 5.33, 18.656], [6.146, 10.286, 19.222], [8.243, 3.0, 23.371], [6.522, 6.369, 21.472], [8.185, 4.557, 18.978], [7.631, 0.91, 21.941], [1.141, 2.443, 19.256], [3.915, 4.978, 22.564], [6.564, 6.853, 16.376], [7.27, 5.695, 14.818], [-0.22, 8.207, 20.895], [6.163, 3.93, 19.026], [3.072, 3.055, 22.733], [1.254, 6.436, 19.263], [4.954, 8.198, 16.5], [2.279, 7.645, 16.752], [5.144, 6.807, 22.846], [2.326, 1.186, 21.141], [1.279, 6.504, 21.302], [6.152, 1.921, 18.629], [5.992, 6.776, 18.497], [5.604, 4.333, 23.35], [0.745, 1.152, 14.712], [1.911, 8.311, 18.633], [7.612, 5.111, 17.145], [8.882, 8.178, 19.02], [6.433, 2.848, 22.431], [0.006, 4.005, 14.087], [2.782, 5.836, 14.834], [10.09, 0.697, 17.077], [9.38, 4.595, 11.963], [4.281, 2.18, 13.85], [8.749, 0.549, 11.733], [7.699, 2.972, 14.565], [3.032, 8.221, 13.804], [9.05, 7.557, 14.068], [3.573, 4.516, 15.662], [8.794, 10.08, 19.407], [5.286, 0.533, 11.883], [-0.044, 7.909, 17.882], [9.296, 5.537, 14.187], [8.79, -0.005, 15.088], [6.745, 4.077, 15.589], [5.799, 0.122, 16.316], [1.743, 7.461, 15.118], [9.546, 7.995, 15.969], [8.167, 6.455, 19.834]]}, "run_times": ["melt and quench of 2 cells with the learned potential PET-MAD, 64 runs (164 atoms): 3,174 to 5,339 s each on 4 vCPUs (AMD EPYC, Intel Xeon).", "r²SCAN relaxation, 128 runs (164 atoms): 105 to 850 s each on 16 vCPUs (AMD EPYC, Intel Xeon).", "HSE06 single point, 4 runs (164 atoms): 424 to 1,184 s each on 16 vCPUs (AMD EPYC, Intel Xeon)."]}